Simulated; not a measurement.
{"formula": "KSrLaBr6", "space_group": "P-31c", "property": "effective masses", "method": {"name": "r²SCAN+rVV10 without spin–orbit coupling or phonons, as the bare bands' conductivity masses, averaged over each edge's carriers at 300 K", "program": "The DFT code and BoltzTraP2 26.3.1"}, "notes": ["A carrier's mass is the harmonic mean over directions.", "The distance to the next band is the least at one k-point, among the states within 0.1 eV of the edge.", "A density-of-states mass gives the effective density of states at 300 K, and can lie under the conductivity mass where a band isn't parabolic.", "Values are capped at 50 mₑ. A heavier mass is only rough, and the interpolation's noise can make it far too light.", "The remaining notes are on the crystal's structure and ground state.", "The gap of a halide in r²SCAN+rVV10 is typically 25 to 35% too narrow, by our tests."], "caution": "Some of these results are doubtful; see the notes after them.", "values": {"electron_mass_mₑ": "over 50", "electron_masses_by_direction_mₑ": {"in the ab plane": "over 50", "along c": "over 50"}, "electron_density_of_states_mass_mₑ": 40, "effective_density_of_conduction_states_at_300_K_per_cm3": 6.4e+21, "conduction_bottom_at": "L", "distance_to_the_next_conduction_band_eV": 0.0, "hole_mass_mₑ": 3.8, "hole_masses_by_direction_mₑ": {"in the ab plane": 12, "along c": 1.6}, "hole_density_of_states_mass_mₑ": 6.2, "effective_density_of_valence_states_at_300_K_per_cm3": 3.9e+20, "valence_top_at": "Γ", "distance_to_the_next_valence_band_eV": 0.0}, "structure": {"cell": {"a": 7.766, "c": 13.324}, "sites": [["K", "2b", 0, 0, 0], ["Sr", "2c", "1/3", "2/3", 0.25], ["La", "2d", "2/3", "1/3", 0.25], ["Br", "12i", 0.009, 0.3644, 0.626]], "relaxed_in": "r²SCAN+rVV10", "starting_structure": "a calculated one from the Alexandria database"}, "ground_state": {"method": "r²SCAN+rVV10", "program": "dft", "energy_above_hull_meV_per_atom": 74, "magnetic_order": "none"}, "notes_on_the_results": {"notes": ["Electrons, whose edge lies at L: 610 mₑ in the ab plane and 4200 along c, with a harmonic mean of 850. Their density-of-states mass, with all bands and valleys, is 40.3 mₑ. Two bands meet at the edge, to within 5 meV.", "HSE06 puts the conduction bottom at M, so the electrons' masses may differ from these."], "on_the_method": {"known_error": "We have no test on bands as narrow as its electrons' and holes', whose masses depend strongly on the functional, and whose real carriers often hop as small polarons."}}, "run_times": {"this_property": ["r²SCAN+rVV10 single point with band energies, 6 runs (18 atoms, 18 k-points): from 5 s (bands at 16 k-points) to 50 s (bands at 259 k-points) on 16 vCPUs, summing to 2.6 min.", "r²SCAN+rVV10 single point with band energies (18 atoms, 18 k-points, bands at 1 k-point): 15 s on 4 vCPUs (Intel Xeon).", "BoltzTraP2, band interpolation and Boltzmann transport (18 atoms, 25 bands, 356 irreducible k-points): 16 s on 4 vCPUs (Intel Xeon).", "Together these used 44 vCPU-minutes."]}}